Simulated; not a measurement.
{"formula": "KAgTeF6", "space_group": "P3", "property": "effective masses", "method": {"name": "r²SCAN without spin–orbit coupling or phonons, as the bare bands' conductivity masses, averaged over each edge's carriers at 300 K", "program": "The DFT code and BoltzTraP2 26.3.1", "known_error": "We have no test on bands as narrow as its holes', whose masses depend strongly on the functional, and whose real carriers often hop as small polarons, while in our tests the electrons' masses of 12 semiconductors were 8% off HSE06's."}, "notes": ["A carrier's mass is the harmonic mean over directions.", "The distance to the next band is the least at one k-point, among the states within 0.1 eV of the edge.", "Spin–orbit coupling on its heavy atoms can change the masses markedly.", "The remaining notes are on the crystal's structure and ground state.", "r²SCAN puts Cu's and Ag's filled d levels too high, so such a compound's gap is typically 1 to 2 eV too narrow, and can close.", "With spin–orbit coupling a gap in r²SCAN is usually too narrow, so it needn't be nearer the real one than the gap without."], "caution": "Some of these results are doubtful; see the notes after them.", "structure": {"cell": {"a": 6.267, "c": 4.123}, "sites": [["K", "1a", 0, 0, 0], ["Ag", "1b", "1/3", "2/3", 0.4926], ["Te", "1c", "2/3", "1/3", 0.3958], ["F", "3d", 0.3031, 0.0188, 0.5145], ["F", "3d", 0.4561, 0.3773, 0.0867]], "relaxed_in": "r²SCAN", "starting_structure": "a calculated one from the Alexandria database"}, "values": {"electron_mass_mₑ": 2.0, "electron_masses_by_direction_mₑ": {"in the ab plane": 3.0, "along c": 1.2}, "electron_density_of_states_mass_mₑ": 4.1, "effective_density_of_conduction_states_at_300_K_per_cm3": 2.1e+20, "conduction_bottom_at": "M", "distance_to_the_next_conduction_band_eV": 0.75, "hole_mass_mₑ": 13, "hole_masses_by_direction_mₑ": {"in the ab plane": 14, "along c": 10}, "hole_density_of_states_mass_mₑ": 16, "effective_density_of_valence_states_at_300_K_per_cm3": 1.6e+21, "valence_top_at": "L", "distance_to_the_next_valence_band_eV": 0.12}, "ground_state": {"method": "r²SCAN", "program": "dft", "energy_above_hull_meV_per_atom": 49, "magnetic_order": "none"}, "notes_on_the_results": {"notes": ["With spin–orbit coupling the valence top is at H, so the holes' masses may differ from these."]}, "run_times": {"this_property": ["r²SCAN single point with band energies (9 atoms, 72 k-points, bands at 74 k-points): 17 s on 4 vCPUs (Intel Xeon).", "r²SCAN single point with band energies, 4 runs (9 atoms, 72 k-points): from 11 s (bands at 262 k-points) to 20 s (bands at 320 k-points) on 16 vCPUs (Intel Xeon), summing to 64 s.", "BoltzTraP2, band interpolation and Boltzmann transport (9 atoms, 4 bands, 597 irreducible k-points): 5 s on 4 vCPUs (AMD EPYC).", "Together these used 19 vCPU-minutes."]}}